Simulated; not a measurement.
{"formula": "Y4BiTe2Se", "space_group": "P2/m", "property": "electric field gradients and quadrupole couplings", "method": {"name": "r²SCAN+rVV10", "program": "dft", "known_error": "In our tests on 74 crystals, 83 quadrupole couplings of various elements lay typically 10% from the measured ones, and within 25% four times in five, though small ones can be far off."}, "notes": ["The gradients are for atoms at rest. Vzz is the tensor's principal value of largest size. A coupling is the size of eQVzz/h, for the isotope's tabulated quadrupole moment Q (Stone, IAEA, INDC(NDS)-0833, 2021, and for Bi arXiv:2503.19488). A site's number counts its element's sites in the structure's order. The gradients are calculated with harder PAW data than usual, which can change the gradients at elements other than Bi by about a tenth.", "Spin–orbit coupling is left out, which can move the gradients at and beside Bi and Te. In our tests it moved some heavy elements' by next to nothing, and Bi's in Bi₂Se₃ by over half."], "caution": "Some of these results are doubtful; see the notes after them.", "structure": {"cell": {"a": 7.46, "b": 4.283, "c": 7.489, "beta": 109.34}, "sites": [["Y", "2m", 0.2739, 0, 0.7734], ["Y", "2n", 0.2633, 0.5, 0.2367], ["Bi", "1a", 0, 0, 0], ["Te", "1f", 0, 0.5, 0.5], ["Te", "1g", 0.5, 0, 0.5], ["Se", "1e", 0.5, 0.5, 0]], "relaxed_in": "r²SCAN+rVV10", "starting_structure": "a calculated one from the Alexandria database"}, "values": {"sites": {"Y1": {"Vzz_1e21_V_per_m2": -2.47, "asymmetry": 0.26}, "Y2": {"Vzz_1e21_V_per_m2": 2.72, "asymmetry": 0.19}, "Bi": {"Vzz_1e21_V_per_m2": -2.34, "asymmetry": 0.71, "Vzz_axis": "along b", "isotope": "209Bi", "quadrupole_coupling_size_MHz": 23.9, "highest_NQR_line_MHz": 3.82}, "Te1": {"Vzz_1e21_V_per_m2": 3.51, "asymmetry": 0.46}, "Te2": {"Vzz_1e21_V_per_m2": -3.67, "asymmetry": 0.53}, "Se": {"Vzz_1e21_V_per_m2": -1.8, "asymmetry": 0.15}}}, "ground_state": {"method": "r²SCAN+rVV10", "program": "dft", "energy_above_hull_meV_per_atom": 46, "magnetic_order": "none"}, "notes_on_the_results": {"notes": ["At Bi, a coarser mesh of k-points changes the gradient by 6%.", "By Löwdin's projections, Bi's p orbital along the axis of Vzz holds 1.32 electrons, and the two across it 1.32 each on average. These counts move charge from anions to cations, so they compare only between sites with like neighbours, and to about 0.03 electron. In our tests an imbalance of under 0.2 electron followed the gradient poorly.", "At Y1, Y2, Te1, Te2 and Se, a coarser mesh of k-points may change the gradient by up to a quarter, or by 0.04 × 10²¹ V/m² where it is small."]}, "run_times": {"this_property": ["r²SCAN+rVV10 single point with electric field gradients, 2 runs (8 atoms, 800 eV cutoff): 49 s (864 k-points) and 81 s (1,760 k-points) on 16 vCPUs (AMD EPYC).", "r²SCAN+rVV10 single point (8 atoms, 384 k-points): 20 s on 16 vCPUs (AMD EPYC).", "Together these used 40 vCPU-minutes."]}}